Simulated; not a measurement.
{"formula": "ZrGeO4", "space_group": "I4_1/a", "property": "point defect", "of": {"defect": "O vacancy"}, "method": {"name": "HSE06 supercell at one k-point, with the atoms held where r²SCAN left them after a search in PBEsol, and corrected for its size", "program": "VASP 6.6.1, with our DFT code for the band gap and the permittivities, and pydefect 0.10.1 for the correction", "known_error": "Seven anion vacancies' levels were 0.5 eV from measured ones on average."}, "notes": ["Charges from +2 to 0 were calculated, in a supercell of 96 atoms whose images lie 9.7 Å apart. There, at one mean-value k-point, away from Γ, VASP relaxed seven defect structures with PBEsol, and then, with r²SCAN, the best at each charge that the defect held. A relaxation stops, often at its first step in the second functional, once it is predicted to gain under 4 meV more in the first or 8 meV in the second, and that gain is counted. One that runs out of steps may have up to 50 meV left. The size correction (after Kumagai and Oba) uses a static permittivity of 14.5 to 18.4 by axis.", "The remaining notes are on the crystal's structure and ground state.", "The gap in r²SCAN is typically 20 to 30% too narrow, by our tests."], "caution": "Some of these results are doubtful; see the notes after them.", "structure": {"origin_choice": 2, "cell": {"a": 4.872, "c": 10.595}, "sites": [["Zr", "4a", 0, 0.25, 0.125], ["Ge", "4b", 0, 0.25, 0.625], ["O", "16f", 0.172, 0.0166, 0.2935]], "relaxed_in": "r²SCAN", "starting_structure": "a measured one from the Crystallography Open Database"}, "values": {"host_band_gap_eV": 5.78, "stable_charges": [2, 0], "further_charges_may_be_stable": true, "transition_levels": [{"charges": "+2/0", "above_valence_band_eV": 2.94, "below_conduction_band_eV": 2.84}]}, "ground_state": {"method": "r²SCAN", "program": "our DFT code", "energy_above_hull_meV_per_atom": 0, "magnetic_order": "none"}, "notes_on_the_results": {"notes": ["VASP then ran HSE06 on three of the defect's structures and on the perfect cell, with the atoms held. Those are the states that were stable in r²SCAN or might become so, and the hybrid hasn't tested any other charge. The valence-band top is the perfect cell's highest level, moved by r²SCAN's step from its k-point to the true top, and the gap of 5.8 eV is HSE06's by our DFT code.", "As the Fermi level rises through the gap, the defect's charge goes from +2 to 0. (+2/0) lies 2.94 eV above the valence-band top and 2.84 eV below the conduction-band bottom. It takes more than one electron at once (negative U), and there the charge +1 lies 0.54 eV higher. No negative state was found to be stable in the gap.", "Counting from the valence-band top, the study from r²SCAN's energies, in the same gap, has (+2/0) at 2.84 eV.", "At a charge of +2, its nearest Ge (at first 1.77 Å away) moves about 0.75 Å outwards, and its nearest Zr (at first 2.14 Å away) moves about 0.15 Å outwards. At a charge of 0, its nearest Ge (at first 1.77 Å away) moves about 0.35 Å inwards, and its nearest Zr (at first 2.14 Å away) moves about 0.1 Å outwards.", "No run was made at a negative charge, since the search stops where PBEsol shows no level of the defect's own for more electrons, so such a state isn't ruled out.", "HSE06 often makes so wide a gap too narrow, by a few tenths of an eV or, in the widest, by over 2 eV, so levels may lie further from one edge or both than is given, and one just inside the true gap may be missed."]}, "run_times": {"this_property": ["Our DFT code, r²SCAN single point (12 atoms, 75 k-points): 4 s on 4 vCPUs (Intel Xeon).", "Our DFT code, HSE06 single point with band energies (12 atoms, 4×4×4 k-mesh, bands at 4 k-points): 38 s on 16 vCPUs (AMD EPYC).", "Our DFT code, r²SCAN single point with band energies (12 atoms, 147 k-points, bands at 4 k-points): 8 s on 4 vCPUs (AMD EPYC).", "Our DFT code, r²SCAN DFPT Γ-point phonons, permittivity and Born charges with their ground state (12 atoms, 75 k-points, further k-points of its own for the field's response): 14 s on 16 vCPUs (AMD EPYC).", "pydefect, finite-size charge corrections, 8 runs: 2 to 3 s each on 4 vCPUs (AMD EPYC), summing to 18 s.", "Its runs, timed or not, include those on the perfect crystal, and the semilocal search for the defect's structures."]}}